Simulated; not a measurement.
{"formula": "K3Na2SnBi3", "space_group": "Ibca", "property": "Bader charges", "method": {"name": "r²SCAN+rVV10, with Bader's analysis of the density", "program": "our DFT code", "known_error": "In our tests on over 100 crystals, our DFT code's and VASP's mean charges of an element differed by 0.01 e in the median, and by about 0.3 e at most, in perchlorates, where our DFT code's match a calculation with all the electrons."}, "notes": ["Sites are numbered by element in the order of the structure's list, and are given only where an element's atoms differ by 0.05 e or more.", "A Bader charge is not an oxidation state: in a salt it's usually smaller, and in an alloy it also counts how the atoms share the space.", "Our own script averages the atoms' charges, and gives any maximum of the density on a bond between two like atoms of a non-metal or metalloid to those atoms.", "The values leave out spin–orbit coupling.", "The remaining notes are on the crystal's structure and ground state.", "Without spin–orbit coupling, the gap in r²SCAN+rVV10 of a compound of Pb, Bi or Po can be far wider than the real one, as it is in PbTe and Bi₂Te₃.", "With spin–orbit coupling a gap in r²SCAN+rVV10 is usually too narrow, so it needn't be nearer the real one than the gap without."], "values": {"mean_charges_e": {"K": 0.75, "Na": 0.78, "Sn": 0.03, "Bi": -1.28}, "charges_of_unlike_sites_e": {"Bi1": -1.01, "Bi2": -1.41}, "mean_basin_volumes_Å3": {"K": 25.6, "Na": 10.8, "Sn": 33.1, "Bi": 63.6}}, "structure": {"cell": {"a": 7.137, "b": 16.844, "c": 21.451}, "sites": [["K", "8d", 0.25, 0.0766, 0], ["K", "16f", 0.2171, 0.0783, 0.3343], ["Na", "8e", 0, 0.25, 0.2528], ["Na", "8e", 0, 0.25, 0.412], ["Sn", "8e", 0, 0.25, 0.0825], ["Bi", "8d", 0.25, 0.3529, 0], ["Bi", "16f", 0.2124, 0.1371, 0.1601]], "relaxed_in": "r²SCAN+rVV10", "starting_structure": "a calculated one from the Materials Project"}, "ground_state": {"method": "r²SCAN+rVV10", "program": "our DFT code", "energy_above_hull_meV_per_atom": 0, "magnetic_order": "none"}, "run_times": {"this_property": ["Our DFT code, r²SCAN+rVV10 single point with Bader charges (36 atoms, 40 k-points): 56 s on 16 vCPUs (AMD EPYC)."]}}